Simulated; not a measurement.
{"formula": "SrLaSn", "space_group": "P6_3/mmc", "property": "optical response and colour of a metal", "method": {"name": "r²SCAN", "program": "dft", "known_error": "In our tests on 21 metals, its reflectance near 633 nm missed the measured one by 4 percentage points in the median, but by 19 to 28 in copper, TiN and AuAl₂, and in an earlier test by 38 in VN."}, "notes": ["The spectrum is that of independent particles, without local fields or spin–orbit coupling. The free electrons' damping isn't calculated, but taken as 0.1 eV. The transitions between bands are smeared by 0.1 eV, and their lifetimes, which would smooth peaks and dips, are left out.", "A reflectance is a flat surface's at normal incidence, and the colour is that of its mirror reflection in daylight. They and ε are means over polarisations. The film is free-standing and has that mean ε, and the sunlight is AM1.5G. The sphere is far smaller than the wavelength, and a value for a range is a mean over photon energy.", "r²SCAN misplaces the f levels of La, so the transitions from or to them are unreliable.", "The lowest plasmon is taken as the first energy at which ε₁ rises through zero with an ε₂ under 2, or under 5 if that zero is sharp. The strongest peak of energy loss can lie far higher. Over 8 eV ε₁ often grazes zero, so the plasmon can be many eV wide, and another zero could have counted. Its energy hasn't been tested against measurement."], "structure": {"cell": {"a": 5.691, "c": 7.208}, "sites": [["Sr", "2a", 0, 0, 0], ["La", "2c", "1/3", "2/3", 0.25], ["Sn", "2d", "1/3", "2/3", 0.75]], "relaxed_in": "r²SCAN", "starting_structure": "a calculated one from the Open Quantum Materials Database"}, "values": {"unscreened_plasma_energy_of_free_electrons_eV": 3.28, "least_unscreened_plasma_energy_over_polarisations_eV": 2.67, "polarisation_of_plasmon_and_onset": "along c", "lowest_plasmon_eV": 8.95, "interband_onset_eV": null, "reflectance_percent": {"450 nm": 46, "550 nm": 50, "633 nm": 48, "650 nm": 47}, "permittivity_at_633_nm": {"ε1": 9.0, "ε2": 20}, "interband_ε2": {"0.5 eV": 18, "0.75 eV": 14, "1 eV": 13, "1.25 eV": 12, "1.5 eV": 12, "2 eV": 21, "3 eV": 12, "5 eV": 6.6}, "colour_CIELAB": {"L*": 76, "a*": -2, "b*": 3, "C*": 4}, "sunlight_absorbed_by_an_opaque_piece_percent": 52, "daylight_through_a_10_nm_film_percent": 24, "width_of_hyperbolic_range_eV": 0.0, "absorption_of_a_small_sphere_in_water_um2_per_um3": {"400 to 700 nm": 16, "700 to 1350 nm": 7.0}, "mean_interband_ε2_from_800_to_2500_nm": 14}, "ground_state": {"method": "r²SCAN", "program": "dft", "energy_above_hull_meV_per_atom": 94, "magnetic_order": "none"}, "notes_on_the_results": {"notes": ["The free electrons' plasma energy is 3.28 eV (2.7 across c and 4.2 along c). The plasmon is given for light polarised along c, where the crystal conducts best. That polarisation's ε₁ first rises through zero at 1.10 eV, but with an ε₂ of 7.9 that is too damped to count as a plasmon. The lowest zero that is sharp, or has little loss, is the plasmon at 8.95 eV.", "Up to 8 eV, the mean ε₂ of the transitions between bands has local peaks of 21 at 2.0 eV and 8.7 at 5.2 eV. For light polarised along c, the ε₂ of the transitions between bands is already over 1 at 0.3 eV, the lowest energy that is looked at, so no onset is given. A clear window, in which it stays under 1 just above the plasmon, is looked for only where the plasmon lies under 5 eV.", "At 633 nm, depending on the polarisation, it reflects 52% across c and 42% along c, a contrast of 9 points by the unrounded values.", "Between 0.5 and 5 eV, a small sphere of it in water absorbs with its most prominent peak at 4.28 eV, where its cross-section for each volume is 71 μm² per μm³ and ε is −2.7 + 6.2i for the polarisation that absorbs most. The sphere's plasmon needs ε₁ near −3.5 and a small ε₂.", "From 2.36 eV to 2.98 eV, ε₁ is negative for one polarisation and positive for another, and that is the widest of several such stretches. But to count as hyperbolic it has to be larger in size than ε₂ in both, and no such range is 0.05 eV wide. Within that stretch it comes nearest at 2.44 eV, where ε is −1.7 + 18i across c and 1.2 + 13i along c."]}, "run_times": {"this_property": ["r²SCAN single point with independent-particle optics (6 atoms, 384 k-points, 126 bands, k·p interpolation between the k-points): 68 s on 4 vCPUs (AMD EPYC)."]}}